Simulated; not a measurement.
{"property": "how strain changes a hop's barrier", "host": "wurtzite BeO", "formula": "BeO", "defect": "an interstitial Mo", "symbol": "Mo_i", "method": "Plane-wave PAW DFT, in a supercell of 224 sites with one k-point away from Γ, Gaussian smearing of 0.01 eV and no symmetry, at 0 K and without vibrations, dispersion or spin–orbit coupling. The starts are the lowest form and the highest saddle of the lowest path for long-range travel that a search with elastic bands had found in r²SCAN, without strain and with an older build. r²SCAN relaxed the atoms to 0.005 eV/Å without strain, and to 0.01 at each strain of the series. The saddle, to twice those forces, came from a minimum-mode search that tested its curvature and order once but not its ends, and was mostly followed by relaxations across that mode and our own Newton steps along it. HSE06 and PBEsol each moved the atoms again, without strain. Each method has its own lattice and elastic constants, and its cutoff's middle is 570 eV in r²SCAN, 510 eV in HSE06 and 510 eV in PBEsol. Each relaxed cell was searched for lower electronic states, with an open shell's net spin held. A strained one starts from the unstrained structure and magnetic order, so another form may come lower under strain. Dipoles come from the stress less the perfect supercell's, averaged over the defect's own symmetry. Charged formation energies have Kumagai and Oba's correction, with r²SCAN's static permittivity and its slope in the strain. Their dipoles take the band edge's own slope, in place of the program's estimated offset. A barrier is a plain difference of energies.", "known_error": "This kind missed its check against measurements. The main methods missed five measured migration volumes, all small, by 93% of their mean size on average. Only one was in a host with a gap, germanium, where r²SCAN has the right sign but over twice the size. No saddle's anisotropy was checked. A migration volume can depend on the supercell's size, mostly in oxides and Ge. In r²SCAN a larger supercell changed 13 of 77 migration volumes by over 10% and 0.5 Å³, with a median of 19% among those. Ten of them were among the 32 in oxides, and two among the five in Ge.", "definitions": "Strain and stress are positive in tension. The conventional cell's a lies along x and its b in the plane of x and y, and tensors are listed as xx, yy, zz, yz, xz and xy. The elastic dipole is minus the formation energy's slope in the strain, with the atoms' chemical potentials fixed. The relaxation volume is that energy's slope in the pressure, where 1 Å³ is 6.24 meV/GPa. It's the crystal's change of volume at a fixed number of sites. An atom's listed neighbours are only its nearest, and may leave out bonds that are over about a tenth longer. A charged defect's values depend on where its electrons go, and have the Fermi level tied to the valence band's top unless they name the conduction band. Where a strain splits either edge, dipoles and slopes take its mean. The barrier is the saddle's energy over the lowest form's, which needn't lie beside it, and leaves out the defect's formation. The migration dipole is the saddle's less the mean over the lowest form's orientations, and a positive migration volume means that pressure raises the barrier. Under biaxial strain the crystal is a film on the named plane with a free face, and under uniaxial stress a bar along the named direction with free sides, both by linear elasticity. Slopes are for the printed orientation under each equivalent plane or direction. The series takes at each sign the one that lowers the energy most, as if the defect could turn, and does so for the form and the saddle separately, so it gives the easiest copy of this hop, which needn't be enough for long-range travel. The barrier's slopes hold only while a strain splits the lowest form's orientations by less than kT.", "notes": ["This charge needn't be the stable one at a given Fermi level.", "Without strain, one such path runs only within one plane, or any equivalent one, and the search found none as low that spreads further.", "All the methods share a supercell and k-point that needn't have the host's symmetry. Where an unpaired electron has nearly equal orbitals to choose from, that can pick one or turn the dipole."], "host_crystal": {"space_group": "P6_3mc", "a_b_c_Å": {"r²SCAN": [2.691, 2.691, 4.371], "HSE06": [2.684, 2.684, 4.357], "PBEsol": [2.692, 2.692, 4.371]}, "volume_per_atom_Å3": {"r²SCAN": 6.85, "HSE06": 6.8, "PBEsol": 6.86}, "bulk_modulus_GPa": {"r²SCAN": 225, "HSE06": 228, "PBEsol": 217}, "elastic_constants_in_r²SCAN_GPa": {"C11": 462, "C12": 125, "C13": 87, "C33": 501, "C44": 149, "C66": 168}, "band_gap_eV": {"r²SCAN": 8.56, "HSE06": 9.65, "PBEsol": 7.52}, "gap_under_pressure_meV_per_GPa": {"r²SCAN": 49.3, "HSE06": 50.0, "PBEsol": 48.1}}, "lowest_form": {"charge": 2, "net_spin_μB": 2, "structure_in_r²SCAN": {"point_group_within_0.04_Å": "m", "in_words": "One Mo lies between the sites, with 6 O at 2.04 to 2.14 Å, 1 Be at 2.15 Å and 5 Be at 2.32 to 2.44 Å. One Be lies between the sites, with 4 O at 1.52 to 1.74 Å and 1 Be at 2.10 Å. A second has the same distances. A site of Be, which in the perfect crystal has 4 neighbours at a mean 1.65 Å, is empty, with 3 O at 1.75 to 1.76 Å and 1 O at 1.94 Å from its middle. A second has the same distances. A site of Be, which in the perfect crystal has 4 neighbours at a mean 1.65 Å, is empty, with 3 O at 1.76 to 1.79 Å and 1 O at 1.97 Å from its middle. In all, the count of empty sites is 3, and that of guests and atoms off their own sites 4. The host's other largest moves are O by 0.32 Å. The largest moments, in μB, are 1.43 on Mo.", "nearest_atoms_Å": ["Be -1.48 -0.83 -0.66", "Be 1.48 -0.83 -0.67", "Be 0.00 1.68 -0.44", "Mo 0.00 0.01 0.90", "O 0.00 3.19 -0.34", "O -2.76 -1.60 -0.36", "O 2.76 -1.60 -0.36", "O -1.43 0.79 -0.48", "O 1.43 0.80 -0.48", "O 0.00 -1.61 -0.46", "O -1.39 -0.80 -2.40", "O 1.38 -0.80 -2.40", "O -1.35 -0.76 2.23", "O 1.35 -0.76 2.23", "O 0.00 1.53 2.26", "Be -2.87 -1.66 -2.01", "Be 2.87 -1.66 -2.01", "Be 0.00 -1.63 2.67", "Be -1.43 0.81 2.71", "Be 1.43 0.81 2.71"]}, "Bader_charges_and_volumes_in_r²SCAN": "Mo +1.20 e and 12.3 Å³; Be +1.74 e and 1.3 Å³; Be +1.74 e and 1.3 Å³; the perfect host's Be +1.76 e and 1.4 Å³; the perfect host's O -1.76 e and 12.3 Å³", "elastic_dipole_eV": {"r²SCAN": [25.0, 22.6, 53.7, 0.7, 0.0, 0.0], "HSE06": [25.2, 22.7, 52.8, 0.7, 0.0, 0.0], "PBEsol": [24.1, 21.9, 49.8, 0.4, 0.0, 0.0]}, "relaxation_volume_Å3": {"r²SCAN": 24.1, "HSE06": 23.6, "PBEsol": 23.5}, "relaxation_volume_with_the_Fermi_level_at_the_conduction_band_Å3": {"r²SCAN": 39.9, "HSE06": 39.6, "PBEsol": 38.9}}, "saddle": {"charge": 2, "net_spin_μB": 2, "structure_in_r²SCAN": {"point_group_within_0.04_Å": "1", "in_words": "One Mo lies between the sites, with 3 O at 1.98 to 2.00 Å, 3 O at 2.21 to 2.31 Å and 5 Be at 2.22 to 2.53 Å. One Be lies between the sites, with 2 O at 1.56 to 1.60 Å and 1 Be at 2.03 Å. One Be lies between the sites, with 4 O at 1.53 to 1.72 Å and 2 Be at 2.03 to 2.09 Å. A site of Be, which in the perfect crystal has 4 neighbours at a mean 1.65 Å, is empty, with 4 O at 1.86 to 2.10 Å from its middle. A site of Be, which in the perfect crystal has 4 neighbours at a mean 1.65 Å, is empty, with 4 O at 1.55 to 1.81 Å from its middle. The host's other largest moves are O by 0.46 Å, O by 0.44 Å, Be by 0.34 Å and O by 0.32 Å. The largest moments, in μB, are 1.51 on Mo.", "nearest_atoms_Å": ["Mo -0.69 -1.98 0.38", "Be 0.17 0.17 0.54", "Be 0.65 1.50 -0.92", "O 0.62 3.01 -0.65", "O -0.71 0.75 -0.60", "O 0.54 1.19 1.72", "O 1.89 0.51 -0.57", "O 0.63 1.35 -2.63", "O -2.36 -1.88 -0.67", "O -0.80 -0.94 2.07", "O 0.97 -2.00 -0.73", "Be 0.61 3.06 -2.30", "O 0.62 -3.26 1.62", "Be -2.29 -3.44 -0.09", "Be 0.84 -3.52 -0.16", "O -2.10 -3.27 1.64", "O -0.71 -4.07 -0.60", "Be 0.71 -1.74 2.39", "Be -2.21 -1.73 2.38"]}, "Bader_charges_and_volumes_in_r²SCAN": "Mo +1.13 e and 12.9 Å³; Be +1.70 e and 1.6 Å³; Be +1.75 e and 1.3 Å³", "elastic_dipole_eV": {"r²SCAN": [30.2, 21.8, 45.8, 1.6, -3.2, -3.8], "HSE06": [29.4, 21.9, 45.4, 1.0, -2.7, -3.8], "PBEsol": [28.1, 20.4, 43.8, 1.2, -2.7, -3.7]}, "relaxation_volume_Å3": {"r²SCAN": 23.2, "HSE06": 22.7, "PBEsol": 22.7}, "relaxation_volume_with_the_Fermi_level_at_the_conduction_band_Å3": {"r²SCAN": 39.0, "HSE06": 38.7, "PBEsol": 38.1}}, "hop": {"largest_moves_between_its_ends": "Mo by (0.2, 1.5, -0.9) Å, Be by (0.8, 0.3, 1.1) Å and Be by (0.1, 0.1, 1.0) Å", "barrier_eV": {"r²SCAN": 1.66, "HSE06": 1.77, "PBEsol": 1.57}, "migration_dipole_eV": {"r²SCAN": [6.5, -1.9, -7.9, 1.6, -3.2, -3.8], "HSE06": [5.5, -2.0, -7.4, 1.0, -2.7, -3.8], "PBEsol": [5.2, -2.5, -6.0, 1.2, -2.7, -3.7]}, "migration_volume_Å3": {"r²SCAN": -0.8, "HSE06": -0.9, "PBEsol": -0.8}, "slopes_of_the_barrier": {"meV_per_%_of_biaxial_strain": {"(0 0 1)": {"r²SCAN": -73, "HSE06": -61, "PBEsol": -49}}, "meV_per_%_of_strain_under_uniaxial_stress": {"[1 0 0]": {"r²SCAN": -80, "HSE06": -70, "PBEsol": -67}, "[1 1 0]": {"r²SCAN": 39, "HSE06": 41, "PBEsol": 46}, "[0 1 0]": {"r²SCAN": -42, "HSE06": -40, "PBEsol": -34}}}, "classical_rates_with_an_assumed_prefactor_of_1e13_per_s": {"at_400_°C": {"log10_of_hops_per_s": {"r²SCAN": 0.6, "HSE06": -0.2, "PBEsol": 1.3}, "factor_at_1_GPa_of_pressure": {"r²SCAN": 1.1, "HSE06": 1.1, "PBEsol": 1.1}, "range_of_the_methods_in_decades": 1.5}}}, "agreement_of_the_methods": "Each of the defect's volumes and slopes has 3 methods. Of the 9 that aren't close to zero, they agree on every sign, and their range is a median 13% of the largest size.", "series_in_r²SCAN": {"hydrostatic_pressure": {"volume_change_%": [-1.5, 0.0, 1.5], "pressure_GPa": [3.47, 0.0, -3.27], "lowest_form": {"mean_distance_from_Mo_to_its_6_nearest_O_Å": [2.077, 2.085, 2.093]}, "saddle": {"mean_distance_from_Mo_to_its_4_nearest_O_Å": [2.038, 2.043, 2.049]}, "barrier_eV": [1.642, 1.66, 1.675]}, "biaxial_strain_on_(0 0 1)": {"strain_%": [-2.0, -1.0, 0.0, 1.0, 2.0], "stress_GPa": [-12.19, -5.82, 0.0, 5.32, 10.16], "volume_change_per_unit_strain": 1.65, "lowest_form": {"mean_distance_from_Mo_to_its_6_nearest_O_Å": [2.074, 2.08, 2.085, 2.092, 2.098]}, "saddle": {"mean_distance_from_Mo_to_its_4_nearest_O_Å": [2.031, 2.037, 2.043, 2.049, 2.055]}, "barrier_eV": [1.814, 1.736, 1.66, 1.591, 1.53]}, "uniaxial_stress_along_[1 0 0]_unless_another_is_named": {"strain_%": [-1.0, 0.0, 1.0], "stress_GPa": [-4.33, 0.0, 4.08], "volume_change_per_unit_strain": 0.62, "lowest_form": {"direction": ["[1 1 0]", null, "[1 0 0]"], "mean_distance_from_Mo_to_its_6_nearest_O_Å": [2.083, 2.085, 2.088]}, "saddle": {"direction": ["[1 1 0]", null, "[1 0 0]"], "mean_distance_from_Mo_to_its_4_nearest_O_Å": [2.043, 2.043, 2.048]}, "barrier_eV": [1.63, 1.66, 1.601]}}, "run_times": ["r²SCAN relaxation and search for lower states of the perfect supercell, in the DFT code (224 atoms): 176 s on 8 vCPUs (AMD EPYC).", "r²SCAN relaxation and search for lower states, in the DFT code (225 atoms): 373 s on 8 vCPUs (AMD EPYC 9755).", "r²SCAN relaxations and searches for lower states under strain of the perfect supercell, in the DFT code, 4 runs (224 atoms): 253 to 613 s each on 8 vCPUs (AMD EPYC).", "r²SCAN relaxations and searches for lower states under strain, in the DFT code (225 atoms): 2,112 s on 8 vCPUs (AMD EPYC 9755).", "r²SCAN saddle search and search for lower states, in the DFT code (225 atoms): 1,603 s on 8 vCPUs (AMD EPYC 9755).", "r²SCAN saddle searches and searches for lower states under strain, in the DFT code (225 atoms): 1,924 s on 8 vCPUs (AMD EPYC 9755).", "HSE06 relaxation and search for lower states of the perfect supercell, in the DFT code (224 atoms): 24 s on one H200.", "HSE06 relaxation and search for lower states, in the DFT code (225 atoms): 34 s on one H100.", "HSE06 saddle search and search for lower states, in the DFT code (225 atoms): 60 s on one H100.", "PBEsol relaxation and search for lower states of the perfect supercell, in the DFT code (224 atoms): 72 s on 8 vCPUs (AMD EPYC).", "PBEsol relaxation and search for lower states, in the DFT code (225 atoms): 164 s on 8 vCPUs (AMD EPYC 9755).", "PBEsol saddle search and search for lower states, in the DFT code (225 atoms): 359 s on 8 vCPUs (AMD EPYC 9755)."]}